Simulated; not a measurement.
{"formula": "AlN", "space_group": "P6_3mc", "property": "point defect", "of": {"defect": "B on N's site"}, "method": {"name": "HSE06 supercell at one k-point, with the atoms relaxed from where r²SCAN left them after a search in PBEsol, and corrected for its size, with r²SCAN's changes of energy in a larger supercell of 156 atoms", "program": "VASP 6.6.1, with our DFT code for the band gap and the permittivities, and pydefect 0.10.1 for the correction", "known_error": "This sort of defect wasn't checked systematically, but donors' levels deeper than 0.1 eV were 0.3 eV from measured ones on average, and anion vacancies' 0.5 eV; those tests had no larger supercell and no relaxation in the hybrid. This method failed a later check on impurities of many sorts, though it would have passed without the cases in Ge. It missed 11 of 52 measured levels, and we allowed at most a fifth. With each missed one put at a band edge, it was off by 17% of the gap on average, and a guess of mid-gap by 24%. That leaves out 54 more, which it hadn't settled or hadn't been run for. Of the 33 in hosts other than Ge it missed 2, and was off by 9%, against that guess's 24%."}, "notes": ["Charges from +4 to −2 were calculated, in a supercell of 64 atoms whose images lie 9.6 Å apart. There, at one mean-value k-point, away from Γ, VASP relaxed 37 defect structures with PBEsol, and then, with r²SCAN, the best at each charge that the defect held. A relaxation stops, often at its first step in the second functional, once it is predicted to gain under 4 meV more in the first or 8 meV in the second, and that gain is counted. One that runs out of steps may have up to 50 meV left. The size correction (after Kumagai and Oba) uses a static permittivity of 7.7 to 9.1 by axis.", "The remaining notes are on the crystal's structure and ground state.", "The gap in r²SCAN is typically 20 to 30% too narrow, by our tests."], "caution": "Some of these results are doubtful; see the notes after them.", "values": {"host_band_gap_eV": 5.6, "stable_charges": null, "transition_levels": [{"charges": "+4/+3", "above_valence_band_eV": 1.23, "below_conduction_band_eV": 4.37}, {"charges": "+3/+1", "above_valence_band_eV": null, "below_conduction_band_eV": null}, {"charges": "+1/0", "above_valence_band_eV": 2.0, "below_conduction_band_eV": 3.6}, {"charges": "0/-1", "above_valence_band_eV": 2.87, "below_conduction_band_eV": 2.73}, {"charges": "-1/-2", "above_valence_band_eV": 3.64, "below_conduction_band_eV": 1.96}], "capture_of_a_carrier": {"charge_before": -1, "captures": "hole", "zero_phonon_line_eV": 2.87, "relaxation_energy_eV": 0.77, "mean_phonon_energy_meV": 74, "huang_rhys_factor": 10.4, "classical_barrier_to_nonradiative_capture_eV": 1.41, "emission_peak_if_radiative_eV": 2.09, "emission_width_at_300_K_eV": 0.6}}, "structure": {"cell": {"a": 3.107, "c": 4.979}, "sites": [["Al", "2b", "1/3", "2/3", 0], ["N", "2b", "1/3", "2/3", 0.3816]], "relaxed_in": "r²SCAN", "starting_structure": "a measured one from the Crystallography Open Database"}, "ground_state": {"method": "r²SCAN", "program": "our DFT code", "energy_above_hull_meV_per_atom": 0, "magnetic_order": "none"}, "notes_on_the_results": {"notes": ["VASP then relaxed the perfect cell and seven of the defect's structures in HSE06, on the same lattice. The perfect cell's atoms hardly moved. The valence-band top is the perfect cell's highest level, moved by r²SCAN's step from its k-point to the true top, and the gap of 5.6 eV is HSE06's by our DFT code.", "The study in r²SCAN has these doubts. The closed shell at a charge of +2 came out unstable beside a stable open one, from whose structure it wasn't started. So a lower form or spin of it may have been missed, and its energy and levels aren't settled. The hybrid started only from its structures, so a level beside a charge of +2 isn't settled here either.", "With r²SCAN, VASP also relaxed the states that are stable or nearly so in a larger supercell, of 156 atoms whose images lie 12.3 Å apart, and corrected them likewise. That changed their energies by +0.45 eV at +4, +0.17 eV at +3, +0.07 eV at +2, −0.03 eV at +1, +0.01 eV at 0, +0.06 eV at −1 and +0.07 eV at −2. HSE06 wasn't run in that cell, and its energies at those charges are given the same changes. A still larger cell might move a level by up to as much again, either way.", "As the Fermi level rises through the gap, the defect's charge seems to go from +4 to +3, then +1, then 0, then −1, then −2. (+4/+3) lies 1.23 eV above the valence-band top and 4.37 eV below the conduction-band bottom. (+3/+1) isn't settled, and came out 1.46 eV above the valence-band top and 4.14 eV below the conduction-band bottom. It takes more than one electron at once (negative U), and there the charge +2 lies 0.19 eV higher. (+1/0) lies 2.00 eV above the valence-band top and 3.60 eV below the conduction-band bottom. (0/−1) lies 2.87 eV above the valence-band top and 2.73 eV below the conduction-band bottom. (−1/−2) lies 3.64 eV above the valence-band top and 1.96 eV below the conduction-band bottom.", "Counting from the valence-band top, the study from r²SCAN's energies, in the same gap, has (+4/+3) at 1.19 eV; (+3/+1) at 1.40 eV; (+1/0) at 2.13 eV; (0/−1) at 3.01 eV; (−1/−2) at 3.84 eV. Not all of that study's levels are settled.", "At a charge of −2, it has 4 Al at 1.93 to 1.98 Å, where N had 4 Al at 1.89 Å. At a charge of −1, with one unpaired electron and 52% of the atoms' spin on one B, it has 4 Al at 1.97 to 2.01 Å, where N had 4 Al at 1.89 Å. At a charge of 0, with two unpaired electrons and 54% of the atoms' spin on one B, it has 4 Al at 2.03 to 2.09 Å, where N had 4 Al at 1.89 Å. At a charge of +1, with three unpaired electrons and 55% of the atoms' spin on one B, it has 4 Al at 2.12 to 2.16 Å, where N had 4 Al at 1.89 Å. At a charge of +3, with one unpaired electron and 50% of the atoms' spin on one B, it has 2 N at 1.55 Å, where N had 4 Al at 1.89 Å (of which 4 Al are now 2.22 to 4.02 Å away), and lies 1.9 Å off the site.", "The defect's own relaxation in HSE06 gained 0.01 eV at +4, 0.01 eV at +3, 0.01 eV at +2, 0.01 eV at +1, 0.00 eV at 0, 0.00 eV at −1 and 0.00 eV at −2.", "At a charge of −1 the defect can capture a hole from the valence-band top, which frees 2.87 eV. The atoms then move, by 1.4 amu^½ Å in mass-weighted distance, and give 0.77 eV to phonons, so the emission peaks at 2.09 eV. Of that relaxation, 0.25 eV is the correction for the cell's size, mostly for the ions' polarisation beyond it. The motion and its forces are only those within the cell. By the forces that set off that motion, the phonons' mean energy is 74 meV, and so the Huang–Rhys factor is 10. That makes the band 0.56 eV wide at half its height in the cold, and 0.60 eV at 300 K. The two states' parabolas cross 1.4 eV up, which is the classical barrier to capture without light. Any error in HSE06's gap passes into these energies. Stiff modes rule the phonons' mean energy, so the Huang–Rhys factor is a lower bound. In our one test, HSE06 put the emission of C in GaN 0.6 eV too low.", "No charge more positive than +4 was calculated, though it may reach one, so a level may be missing. Each charge's spin was chosen at a k-point that splits degenerate levels, and in PBEsol unless another came close there, so a higher one may be the true one. Only the nearest neighbours are listed, so longer bonds may be left out.", "HSE06 often makes so wide a gap too narrow, by a few tenths of an eV or, in the widest, by over 2 eV, so levels may lie further from one edge or both than is given, and one just inside the true gap may be missed.", "This defect has no settled list of stable charges in r²SCAN or HSE06, so the functionals aren't compared on those, or on whether it has donor or acceptor levels. Of the levels that can be compared, (0/−1) differs most: r²SCAN and HSE06 put it 54% and 51% of the way up their gaps, and differ by 3% of the gap. Levels that aren't settled in r²SCAN or HSE06 are left out of this comparison, and the functionals may differ more on those. These results aren't independent: the hybrid starts from r²SCAN's structures and spins and tries no other charge, and r²SCAN takes HSE06's band edges. The defect wasn't calculated in DD-RSH-CAM.", "The remaining notes are on the crystal's structure and ground state.", "Only estimates put some other structures of this formula higher, so one may still be lower. They rest partly on a stored DFT result in our DFT code's r²SCAN, and partly on structures that a learned potential relaxed, and DFT didn't."]}, "run_times": {"this_property": ["Our DFT code, r²SCAN single point (4 atoms, 320 k-points): 4 s on 4 vCPUs (AMD EPYC).", "Our DFT code, HSE06 single point (4 atoms, 144 k-points): 3 s on 16 vCPUs (AMD EPYC).", "Our DFT code, r²SCAN single point with band energies (4 atoms, 600 k-points, bands at 4 k-points): 4 s on 4 vCPUs (AMD EPYC).", "Our DFT code, r²SCAN DFPT Γ-point phonons, permittivity and Born charges with their ground state (4 atoms, 320 k-points, further k-points of its own for the field's response): 8 s on 4 vCPUs (Intel Xeon).", "pydefect, finite-size charge corrections, 48 runs: 1 to 3 s each on 4 vCPUs, summing to 98 s.", "Its runs, timed or not, include those on the perfect crystal, and the semilocal search for the defect's structures."]}}